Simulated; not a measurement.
{"material": "amorphous Ta₀.₆Y₀.₄O₂.₁ on GaN", "family": "amorphous insulators on GaN and silicon carbide", "design": {"channel": "GaN", "host": "Ta", "guest": "Y", "share": 0.4, "nitrogen": 0}, "what": "one cell of amorphous Ta₀.₆Y₀.₄O₂.₁", "formula": "Ta19Y13O67", "method": "Quenched from the melt with the learned potential PET-MAD, which also gave the vibrations, and relaxed with its cell in r²SCAN (our DFT code). The gap with vibrations is from one snapshot, so its difference from the gap at rest is noisy. A gap is at Γ. It passes over one filled level for every 20 anions, and up to as many empty ones that are spread over fewer than ten atoms. The optical permittivity is from r²SCAN in VASP.", "check_against_measurements": {"summary": "Barriers for holes were compared with 18 photoemission values from three groups, mostly of simple oxides on GaN. A change of insulator within one group's values was 0.63 eV off, against 1.03 eV for predicting no change, but among the metal oxides alone it was hardly better than predicting no change. Barriers for electrons failed the same check (1.6 eV off, no better than no change), and oxynitrides, the interface's own dipole and the other properties are unchecked.", "properties": {"barrier for holes": {"bar": "missed, with an error in a change of 0.63 eV, where 0.5 was allowed and predicting no change gives 1.03", "least_change_taken_as_resolved": "0.65 eV"}}, "failed": {"barrier for electrons": "an error in a change of 1.63 eV, against a bar of 0.50 and 1.60 for predicting no change"}}, "known_limit": "Against 12 measured cases on GaN and SiC, ten of this method's conduction edges were within about 0.8 eV, as often high as low. MgO's was about 3 eV too low, and that of an oxide of Al and Ti 1.5 eV too high. So a change in the barrier for electrons between insulators was no better than predicting none.", "caveats": ["By our own rule, a cell is partly crystallised if its cations' strongest Bragg peak is over half a perfect crystal's. Glassy ones have 0.15 to 0.4 of it, and some lie between.", "The hybrid's gaps of these glasses can miss those of real films by about 2 eV either way. Silica's is 9.9 eV against a measured 8.9 (Afanas'ev and Stesmans, 2000), and MgO's barriers on GaN are 2.3 eV for holes and 0.1 for electrons, against a measured 1.2 and 2.8 (Supardan and colleagues, 2019)."], "quench_ps": 14.1, "partly_crystallised": false, "density_g_cm3": 6.645, "optical_permittivity_zz": 3.887, "gap_ev": {"r2scan": 4.105, "hse06": 5.209, "dielectric_dependent_pbe0": 6.047, "dielectric_dependent_pbe0_with_vibrations": 5.648}, "cations": {"Ta": {"anions_around": 5.684, "median_bond_angstrom": 1.978}, "Y": {"anions_around": 6.923, "median_bond_angstrom": 2.329}}, "largest_force_left_ev_angstrom": 0.044, "structure_from_learned_potential": {"lattice_angstrom": [[11.253, 0.0, 0.0], [0.0, 11.253, 0.0], [0.0, 0.0, 11.253]], "sites_fractional": [["Ta", 0.1919, 0.0798, 0.4584], ["O", 0.846, 0.0571, 0.6634], ["O", 0.603, 0.9172, 0.2786], ["O", 0.8375, 0.8083, 0.6553], ["Ta", 0.5153, 0.4368, 0.4217], ["Y", 0.7906, 0.6655, 0.5158], ["Y", 0.271, 0.347, 0.5172], ["Ta", 0.2607, 0.5256, 0.9812], ["O", 0.3414, 0.1614, 0.8969], ["O", 0.8317, 0.5457, 0.6839], ["O", 0.199, 0.9775, 0.0255], ["Y", 0.75, 0.5857, 0.8977], ["O", 0.4874, 0.2907, 0.5199], ["O", 0.6105, 0.2381, 0.1368], ["O", 0.5288, 0.8661, 0.8109], ["Y", 0.9978, 0.6859, 0.0794], ["Ta", 0.3288, 0.8712, 0.3417], ["O", 0.2328, 0.3641, 0.0228], ["Ta", 0.7286, 0.5217, 0.1886], ["O", 0.2949, 0.9997, 0.757], ["O", 0.9064, 0.7151, 0.8997], ["O", 0.15, 0.4783, 0.4359], ["O", 0.0265, 0.0329, 0.4716], ["O", 0.3213, 0.1361, 0.5714], ["O", 0.3944, 0.7137, 0.6709], ["Ta", 0.4934, 0.6695, 0.5372], ["O", 0.829, 0.6066, 0.0853], ["O", 0.1227, 0.1717, 0.8721], ["Y", 0.4851, 0.4073, 0.7481], ["Ta", 0.931, 0.1594, 0.5694], ["Ta", 0.2446, 0.1603, 0.7472], ["O", 0.4363, 0.8071, 0.448], ["O", 0.121, 0.6017, 0.9565], ["O", 0.3153, 0.7879, 0.8795], ["Ta", 0.0812, 0.9925, 0.1351], ["Ta", 0.5804, 0.8017, 0.1483], ["O", 0.4473, 0.5974, 0.3788], ["Ta", 0.4651, 0.713, 0.8399], ["O", 0.6364, 0.4094, 0.309], ["O", 0.0835, 0.7125, 0.6891], ["Ta", 0.7487, 0.0026, 0.0356], ["O", 0.636, 0.4875, 0.0387], ["O", 0.0717, 0.559, 0.2185], ["O", 0.1117, 0.1666, 0.6182], ["O", 0.8287, 0.1154, 0.4303], ["Y", 0.9329, 0.0943, 0.8507], ["Y", 0.391, 0.9673, 0.9323], ["O", 0.6569, 0.3511, 0.6768], ["O", 0.4075, 0.8643, 0.1905], ["O", 0.7744, 0.9559, 0.8757], ["O", 0.3253, 0.5897, 0.1127], ["O", 0.6026, 0.1545, 0.3728], ["Y", 0.7732, 0.2563, 0.2962], ["O", 0.8577, 0.3129, 0.5407], ["O", 0.371, 0.3909, 0.3459], ["Y", 0.6731, 0.9347, 0.6923], ["Ta", 0.8123, 0.3802, 0.6999], ["O", 0.5726, 0.993, 0.0446], ["O", 0.3032, 0.3162, 0.7183], ["O", 0.2209, 0.7446, 0.3295], ["O", 0.0236, 0.8407, 0.1974], ["O", 0.219, 0.8991, 0.5047], ["O", 0.7747, 0.1671, 0.9725], ["O", 0.8252, 0.5578, 0.3281], ["O", 0.3429, 0.1408, 0.1237], ["O", 0.8309, 0.8537, 0.3993], ["Y", 0.0409, 0.8317, 0.3989], ["O", 0.9812, 0.655, 0.4542], ["Ta", 0.5002, 0.118, 0.5157], ["Ta", 0.9613, 0.7901, 0.7618], ["O", 0.7917, 0.3984, 0.8756], ["Ta", 0.2258, 0.1967, 0.0255], ["O", 0.628, 0.982, 0.5041], ["Ta", 0.6762, 0.3146, 0.0041], ["O", 0.9388, 0.9998, 0.0403], ["O", 0.6241, 0.7596, 0.5867], ["O", 0.4206, 0.4988, 0.5751], ["Y", 0.2365, 0.8285, 0.6937], ["O", 0.5826, 0.5958, 0.7935], ["O", 0.0934, 0.1639, 0.1298], ["Y", 0.2731, 0.557, 0.2948], ["O", 0.1773, 0.9856, 0.2952], ["O", 0.0403, 0.9316, 0.7884], ["O", 0.5423, 0.0942, 0.6705], ["O", 0.929, 0.2516, 0.7349], ["O", 0.7367, 0.8379, 0.0944], ["O", 0.6179, 0.6607, 0.2211], ["O", 0.5224, 0.7342, 0.0026], ["Ta", 0.9983, 0.5041, 0.3574], ["O", 0.9481, 0.3514, 0.3333], ["O", 0.7997, 0.3736, 0.1415], ["Ta", 0.7337, 0.9832, 0.3712], ["O", 0.7689, 0.0604, 0.2101], ["O", 0.3687, 0.5451, 0.8572], ["O", 0.5514, 0.3069, 0.9016], ["O", 0.3854, 0.0405, 0.3867], ["O", 0.626, 0.5527, 0.5018], ["Y", 0.5069, 0.0946, 0.2119], ["O", 0.1872, 0.2238, 0.3886]]}, "structure_after_r2scan": {"lattice_angstrom": [[11.121, 0.167, 0.064], [0.167, 11.316, -0.105], [0.064, -0.105, 11.254]], "sites_fractional": [["Ta", 0.1943, 0.0773, 0.4608], ["O", 0.844, 0.0542, 0.6617], ["O", 0.6066, 0.9213, 0.2739], ["O", 0.8423, 0.8065, 0.651], ["Ta", 0.5168, 0.4324, 0.4284], ["Y", 0.7929, 0.6621, 0.5175], ["Y", 0.2681, 0.3482, 0.5173], ["Ta", 0.2537, 0.5306, 0.9815], ["O", 0.3376, 0.1645, 0.9015], ["O", 0.8349, 0.5464, 0.6837], ["O", 0.2088, 0.9872, 0.0291], ["Y", 0.7387, 0.5861, 0.9048], ["O", 0.4834, 0.2904, 0.5273], ["O", 0.6083, 0.237, 0.1349], ["O", 0.5313, 0.864, 0.8084], ["Y", 0.981, 0.6988, 0.0822], ["Ta", 0.3329, 0.8686, 0.3398], ["O", 0.2155, 0.3707, 0.0178], ["Ta", 0.7247, 0.5171, 0.1907], ["O", 0.2965, 0.0018, 0.7556], ["O", 0.8947, 0.7102, 0.8994], ["O", 0.1504, 0.478, 0.4289], ["O", 0.027, 0.031, 0.4702], ["O", 0.3206, 0.1376, 0.5742], ["O", 0.3934, 0.718, 0.6705], ["Ta", 0.495, 0.6686, 0.5371], ["O", 0.8249, 0.598, 0.0861], ["O", 0.1176, 0.1722, 0.8753], ["Y", 0.4817, 0.4065, 0.7476], ["Ta", 0.9297, 0.156, 0.5704], ["Ta", 0.2426, 0.1628, 0.751], ["O", 0.4436, 0.8021, 0.4411], ["O", 0.1212, 0.6258, 0.9646], ["O", 0.3177, 0.7943, 0.8837], ["Ta", 0.0849, 0.9954, 0.1366], ["Ta", 0.5862, 0.8032, 0.1441], ["O", 0.4487, 0.5905, 0.381], ["Ta", 0.4657, 0.7134, 0.8379], ["O", 0.6412, 0.4073, 0.3126], ["O", 0.0861, 0.7032, 0.6918], ["Ta", 0.754, 0.9993, 0.0341], ["O", 0.6273, 0.4833, 0.0452], ["O", 0.0709, 0.564, 0.2129], ["O", 0.1081, 0.1546, 0.6257], ["O", 0.8273, 0.1184, 0.4299], ["Y", 0.9339, 0.0903, 0.8479], ["Y", 0.3955, 0.9725, 0.9254], ["O", 0.6574, 0.3543, 0.6694], ["O", 0.4119, 0.8617, 0.1865], ["O", 0.7783, 0.9514, 0.873], ["O", 0.3304, 0.5822, 0.1113], ["O", 0.5995, 0.1551, 0.3731], ["Y", 0.7788, 0.2533, 0.2905], ["O", 0.8692, 0.3151, 0.5413], ["O", 0.3745, 0.3869, 0.3489], ["Y", 0.675, 0.9332, 0.6895], ["Ta", 0.8125, 0.3827, 0.699], ["O", 0.5756, 0.99, 0.0442], ["O", 0.2966, 0.3177, 0.7194], ["O", 0.2261, 0.7443, 0.3267], ["O", 0.0265, 0.8476, 0.2016], ["O", 0.2214, 0.8976, 0.5064], ["O", 0.7772, 0.163, 0.9724], ["O", 0.8227, 0.5625, 0.3272], ["O", 0.3379, 0.1647, 0.1337], ["O", 0.8337, 0.8564, 0.3982], ["Y", 0.0435, 0.8307, 0.3999], ["O", 0.9832, 0.6556, 0.4514], ["Ta", 0.4992, 0.1179, 0.5187], ["Ta", 0.9585, 0.7807, 0.7638], ["O", 0.7847, 0.3991, 0.8747], ["Ta", 0.2186, 0.204, 0.0307], ["O", 0.6272, 0.9825, 0.5022], ["Ta", 0.6738, 0.3126, 0.0029], ["O", 0.9447, 0.9922, 0.0358], ["O", 0.6241, 0.76, 0.5869], ["O", 0.4208, 0.5008, 0.5776], ["Y", 0.229, 0.8321, 0.699], ["O", 0.5791, 0.5894, 0.7861], ["O", 0.0838, 0.1645, 0.1342], ["Y", 0.2762, 0.5544, 0.2924], ["O", 0.1838, 0.9862, 0.2952], ["O", 0.0417, 0.9193, 0.7891], ["O", 0.5407, 0.0946, 0.6735], ["O", 0.921, 0.2468, 0.737], ["O", 0.7487, 0.8366, 0.0953], ["O", 0.6168, 0.6643, 0.2202], ["O", 0.5449, 0.7281, 0.9934], ["Ta", 0.9986, 0.5064, 0.3498], ["O", 0.9477, 0.3558, 0.3248], ["O", 0.7992, 0.3698, 0.1368], ["Ta", 0.7351, 0.9853, 0.369], ["O", 0.7739, 0.0606, 0.2083], ["O", 0.3646, 0.5504, 0.8583], ["O", 0.5505, 0.3048, 0.8982], ["O", 0.3863, 0.0372, 0.3908], ["O", 0.6286, 0.551, 0.5026], ["Y", 0.5039, 0.0994, 0.212], ["O", 0.1808, 0.2225, 0.3975]]}, "run_times": ["r²SCAN and HSE06 on the channel's crystal in our DFT code (4 atoms): 11 s on 16 vCPUs (Intel Xeon).", "melt, quench and vibrations of the glass with PET-MAD, 6 runs (99 atoms): 1,060 to 2,200 s each on 4 vCPUs (AMD EPYC, Intel Xeon).", "r²SCAN relaxation of the glass in our DFT code, 6 runs (99 atoms): 220 to 513 s each on 16 vCPUs (AMD EPYC, Intel Xeon).", "levels of the glass in our DFT code, once with HSE06 and twice with dielectric-dependent PBE0, 6 runs (99 atoms): 176 to 459 s each on 16 vCPUs (AMD EPYC, Intel Xeon).", "melt and quench of the insulator on the channel with PET-MAD, 10 runs (276 atoms): 1,304 to 1,687 s each on 16 vCPUs (AMD EPYC).", "r²SCAN relaxation of the stack in our DFT code, 10 runs (366 atoms): 372 to 1,172 s each on 16 vCPUs (AMD EPYC, Intel Xeon)."]}